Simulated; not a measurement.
{"formula": "Li2FeGeO4", "space_group": "Pmn2_1", "property": "effective masses", "method": {"name": "r²SCAN+U without spin–orbit coupling or phonons, as the bare bands' conductivity masses, averaged over each edge's carriers at 300 K", "program": "The DFT code and BoltzTraP2 26.3.1"}, "notes": ["A carrier's mass is the harmonic mean over directions.", "The distance to the next band is the least at one k-point, among the states within 0.1 eV of the edge.", "The masses are averaged over magnetic domains.", "The moments are held in their order, which a real crystal may have lost at 300 K. Another order, even of nearly the same energy, can halve or double a heavy mass.", "Values are capped at 50 mₑ. A heavier mass is only rough, and the interpolation's noise can make it far too light.", "These masses can depend strongly on the U, and with the same U two codes differed by a quarter in one of our tests. Real carriers in such a crystal may hop as small polarons, which are left out.", "The remaining notes are on the crystal's structure and ground state.", "In our tests on oxides, the gap in r²SCAN with a U missed measured ones by 0.5 eV on average, and was about as often too wide as too narrow.", "r²SCAN+U can choose the wrong magnetic order, or give one to a crystal that really has none."], "caution": "Some of these results are doubtful; see the notes after them.", "values": {"electron_mass_mₑ": 0.48, "electron_masses_by_direction_mₑ": {"along c": 0.44, "along b": 0.48, "along a": 0.52}, "electron_density_of_states_mass_mₑ": 0.47, "effective_density_of_conduction_states_at_300_K_per_cm3": 8.1e+18, "distance_to_the_next_conduction_band_of_its_spin_eV": 1.07, "hole_mass_mₑ": "over 50", "hole_masses_by_direction_mₑ": {"along b": 24, "along a": "over 50", "along c": "over 50"}, "hole_density_of_states_mass_mₑ": 27, "effective_density_of_valence_states_at_300_K_per_cm3": 3.5e+21, "distance_to_the_next_valence_band_of_its_spin_eV": 0.0}, "structure": {"cell": {"a": 6.437, "b": 5.41, "c": 5.007}, "sites": [["Li", "4b", 0.2497, 0.1683, 0], ["Fe", "2a", 0, 0.6854, 0.007], ["Ge", "2a", 0, 0.3324, 0.4919], ["O", "2a", 0, 0.3258, 0.1403], ["O", "2a", 0, 0.644, 0.5958], ["O", "4b", 0.2243, 0.1787, 0.6073]], "relaxed_in": "r²SCAN+U (U = 2.5 eV on Fe)", "starting_structure": "a calculated one from the Materials Project"}, "ground_state": {"method": "r²SCAN+U", "program": "dft", "energy_above_hull_meV_per_atom": 0, "magnetic_order": "antiferromagnetic"}, "notes_on_the_results": {"notes": ["Holes: 24.0 mₑ along b, 170 along a and 260 along c, with a harmonic mean of 58. Their density-of-states mass, with all bands and valleys, is 26.7 mₑ. At the edge's own wavevector, the next band of its spin lies 0.04 eV lower. Among the states within 0.1 eV of the edge, that vertical distance falls to zero.", "The magnetic cell is twice as large as the crystal's primitive cell. That folds the bands, so the next band can be the same one, brought from another wavevector.", "The remaining notes are on the crystal's structure and ground state.", "The lowest calculated mixture of competing phases rests on the fitted energy of Fe, with which that metal's compounds are usually off by 0.1 eV for each of its atoms, and seldom by over 0.3. Alloys and other metal-rich compounds of Fe are left out in r²SCAN+U, and one of them might lower the mixture."], "on_the_method": {"known_error": "We have no test on magnets or on bands as narrow as its holes', whose masses depend strongly on the functional and the U, and whose real carriers often hop as small polarons."}}, "run_times": {"this_property": ["r²SCAN+U single point with band energies, 6 runs (32 atoms, 120 k-points, spin-polarised): from 43 s (bands at 79 k-points) to 5.3 min (bands at 320 k-points) on 16 vCPUs, summing to 12 min.", "BoltzTraP2, band interpolation and Boltzmann transport (32 atoms, 6 bands, 213 irreducible k-points): 3 s on 4 vCPUs (AMD EPYC).", "Together these used 3.2 vCPU-hours."]}}